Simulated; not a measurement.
{"formula": "Zr2TiNi2Pd2As4", "space_group": "Pm", "property": "band gap", "method": {"name": "HSE06, without phonons or spin–orbit coupling", "program": "dft", "known_error": "In our tests HSE06 closed several narrow gaps, of up to 0.3 eV, and an optical one of 0.75 eV. A zero can also be false where the real crystal has a lower symmetry."}, "structure": {"cell": {"a": 6.43, "b": 3.811, "c": 7.493, "beta": 91.35}, "sites": [["Zr", "1a", 0, 0, 0], ["Zr", "1b", 0.0712, 0.5, 0.3808], ["Ti", "1a", 0.5036, 0, 0.8836], ["Ni", "1b", 0.167, 0.5, 0.7505], ["Ni", "1b", 0.6821, 0.5, 0.1297], ["Pd", "1a", 0.3864, 0, 0.2683], ["Pd", "1a", 0.8968, 0, 0.6274], ["As", "1a", 0.3036, 0, 0.5942], ["As", "1a", 0.7739, 0, 0.3044], ["As", "1b", 0.3014, 0.5, 0.0524], ["As", "1b", 0.7646, 0.5, 0.8171]], "relaxed_in": "r²SCAN", "starting_structure": "a calculated one from the Open Quantum Materials Database"}, "values": {"band_gap_eV": 0.0}, "ground_state": {"method": "r²SCAN", "program": "dft", "energy_above_hull_meV_per_atom": 26, "band_gap_eV": 0.0, "magnetic_order": "none"}, "notes_on_the_results": {"notes": ["The valence and conduction bands overlap, by at least 0.32 eV."]}, "run_times": {"this_property": ["HSE06 single point with band energies (11 atoms, 105 k-points, bands at 15 k-points): 58 s on 16 vCPUs (Intel Xeon)."]}}